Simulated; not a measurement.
{"formula": "C12H8CdN2O3S2", "space_group": "P-1", "property": "Bader charges", "method": {"name": "r²SCAN+rVV10, with Bader's analysis of the density", "program": "our DFT code", "known_error": "In our tests on over 100 crystals, our DFT code's and VASP's mean charges of an element differed by 0.01 e in the median, and by about 0.3 e at most, in perchlorates, where our DFT code's match a calculation with all the electrons."}, "notes": ["Sites are numbered by element in the order of the structure's list, and are given only where an element's atoms differ by 0.05 e or more.", "A Bader charge is not an oxidation state: in a salt it's usually smaller, and in an alloy it also counts how the atoms share the space.", "Our own script averages the atoms' charges, and gives any maximum of the density on a bond between two like atoms of a non-metal or metalloid to those atoms.", "The remaining notes are on the crystal's structure and ground state.", "The gap in r²SCAN+rVV10 is typically 20 to 30% too narrow, by our tests."], "values": {"mean_charges_e": {"N": -1.34, "H": 0.1, "Cd": 1.28, "C": 0.17, "O": -1.39, "S": 1.36}, "charges_of_unlike_sites_e": {"C1": 0.59, "C2": -0.02, "C3": 0.57, "C4": -0.05, "C5": -0.01, "C6": 0.52, "C7": 0.52, "C8": 0.0, "C9": -0.02, "C10": -0.01, "C11": -0.03, "C12": -0.03, "S1": -0.49, "S2": 3.22}, "mean_basin_volumes_Å3": {"N": 13.5, "H": 6.1, "Cd": 16.5, "C": 9.7, "O": 15.9, "S": 18.6}}, "structure": {"cell": {"a": 6.395, "b": 9.17, "c": 10.5, "alpha": 76.35, "beta": 83.51, "gamma": 83.22}, "sites": [["N", "2i", 0.2252, 0.1801, 0.3911], ["N", "2i", 0.2383, 0.1159, 0.1491], ["H", "2i", 0.1823, 0.3307, 0.5114], ["H", "2i", 0.2013, 0.1357, 0.718], ["H", "2i", 0.2054, 0.1837, 0.9517], ["H", "2i", 0.2472, 0.919, 0.9164], ["H", "2i", 0.2602, 0.8618, 0.7064], ["H", "2i", 0.3105, 0.7059, 0.105], ["H", "2i", 0.3218, 0.6732, 0.5674], ["H", "2i", 0.3472, 0.6158, 0.3469], ["Cd", "2i", 0.1983, 0.3553, 0.1878], ["C", "2i", 0.2072, 0.2122, 0.5085], ["C", "2i", 0.2182, 0.1011, 0.6253], ["C", "2i", 0.2316, 0.0865, 0.0322], ["C", "2i", 0.2512, 0.952, 0.6184], ["C", "2i", 0.2555, 0.9394, 0.013], ["C", "2i", 0.2553, 0.0344, 0.3825], ["C", "2i", 0.2654, 0.0007, 0.2547], ["C", "2i", 0.2713, 0.9145, 0.4947], ["C", "2i", 0.2894, 0.8204, 0.1182], ["C", "2i", 0.2941, 0.8486, 0.2439], ["C", "2i", 0.3061, 0.7627, 0.4798], ["C", "2i", 0.3186, 0.731, 0.3589], ["O", "2i", 0.1755, 0.6678, 0.8937], ["O", "2i", 0.3355, 0.4111, 0.9735], ["O", "2i", 0.4847, 0.5656, 0.7718], ["S", "2i", 0.0912, 0.454, 0.7526], ["S", "2i", 0.2881, 0.5326, 0.8579]], "relaxed_in": "r²SCAN+rVV10", "starting_structure": "a measured one from the Crystallography Open Database"}, "ground_state": {"method": "r²SCAN+rVV10", "program": "our DFT code", "energy_above_hull_meV_per_atom": 218, "magnetic_order": "none"}, "run_times": {"this_property": ["Our DFT code, r²SCAN+rVV10 single point with Bader charges (56 atoms, 72 k-points): 44 s on 16 vCPUs (AMD EPYC)."]}}